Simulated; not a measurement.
{"formula": "Y4CON2", "space_group": "I4/mmm", "property": "Bader charges", "method": {"name": "r²SCAN, with Bader's analysis of the density", "program": "our DFT code", "known_error": "In our tests on over 100 crystals, our DFT code's and VASP's mean charges of an element differed by 0.01 e in the median, and by about 0.3 e at most, in perchlorates, where our DFT code's match a calculation with all the electrons."}, "notes": ["A Bader charge is not an oxidation state: in a salt it's usually smaller, and in an alloy it also counts how the atoms share the space.", "Our own script averages the atoms' charges, and gives any maximum of the density on a bond between two like atoms of a non-metal or metalloid to those atoms.", "Electrons between the atoms, as in an electride, count as an atom's unless the density has a maximum there."], "caution": "The crystal's structure or ground state is in some doubt; see the notes after the results.", "values": {"mean_charges_e": {"Y": 1.93, "C": -2.23, "O": -1.52, "N": -1.98}, "mean_basin_volumes_Å3": {"Y": 13.3, "C": 18.6, "O": 14.3, "N": 16.7}}, "structure": {"cell": {"a": 4.918, "c": 9.883}, "sites": [["Y", "4c", 0, 0.5, 0], ["Y", "4e", 0, 0, 0.2465], ["C", "2a", 0, 0, 0], ["O", "2b", 0, 0, 0.5], ["N", "4d", 0, 0.5, 0.25]], "relaxed_in": "r²SCAN", "starting_structure": "a calculated one from the Alexandria database"}, "ground_state": {"method": "r²SCAN", "program": "our DFT code", "energy_above_hull_meV_per_atom": 0, "magnetic_order": "none"}, "notes_on_the_results": {"notes": ["The remaining notes are on the crystal's structure and ground state.", "The ground state's bands, in r²SCAN, touch or overlap only slightly, and that functional can close a real gap."]}, "run_times": {"this_property": ["Our DFT code, r²SCAN single point with Bader charges (8 atoms, 800 k-points): 12 s on 4 vCPUs (AMD EPYC)."]}}